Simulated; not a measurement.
{"formula": "CsAg5Cl8", "space_group": "P-1", "property": "effective masses", "method": {"name": "r²SCAN+rVV10 without spin–orbit coupling or phonons, as the bare bands' conductivity masses, averaged over each edge's carriers at 300 K", "program": "The DFT code and BoltzTraP2 26.3.1", "known_error": "Our tests don't cover masses that fail their checks, or that are from a gap under 0.1 eV."}, "notes": ["The remaining notes are on the crystal's structure and ground state.", "r²SCAN+rVV10 can choose the wrong magnetic order, or give one to a crystal that really has none."], "caution": "Some of these results are doubtful; see the notes after them.", "structure": {"cell": {"a": 4.049, "b": 9.174, "c": 9.679, "alpha": 75.14, "beta": 77.9, "gamma": 85.89}, "sites": [["Cs", "1a", 0, 0, 0], ["Ag", "1e", 0.5, 0.5, 0], ["Ag", "2i", 0.1015, 0.4745, 0.6798], ["Ag", "2i", 0.2094, 0.8375, 0.5892], ["Cl", "2i", 0.1319, 0.673, 0.8451], ["Cl", "2i", 0.2918, 0.3354, 0.4778], ["Cl", "2i", 0.2936, -0.0011, 0.3281], ["Cl", "2i", 0.4542, 0.6803, 0.1587]], "relaxed_in": "r²SCAN+rVV10", "starting_structure": "a calculated one from the Alexandria database"}, "values": {"electron_mass_mₑ": null, "hole_mass_mₑ": null}, "ground_state": {"method": "r²SCAN+rVV10", "program": "dft", "energy_above_hull_meV_per_atom": 39, "magnetic_order": "antiferromagnetic"}, "notes_on_the_results": {"notes": ["Carrier masses, by BoltzTraP2 on the DFT code's bands in r²SCAN+rVV10 without spin–orbit coupling, whose gap is 0.08 eV. They are averaged over the carriers in all of a band edge's valleys at 300 K, with one relaxation time. Below, k is in the reciprocal axes of the conventional cell. The figures in these notes are only a guide, and aren't given as values.", "Electrons, whose edge lies at a point near k = (0.36, −0.1, 0.25): 2.09 mₑ at 6° from [1−11], 3.08 at 20° from [1−1−1] and 16.3 at 28° from [110], with a harmonic mean of 3.47. Their density-of-states mass, with all bands and valleys, is 5.96 mₑ. At the edge's own wavevector, the next band of its spin lies 4.88 eV higher. Among the states within 0.1 eV of the edge, that vertical distance falls to about 3.14 eV.", "Holes, whose edge lies at the zone-boundary point k = (0, 0.5, 0): 1.29 mₑ at 4° from [10−1], 6.29 at 14° from the normal to the ac plane and 10.6 at 19° from a, with a harmonic mean of 2.92. Their density-of-states mass, with all bands and valleys, is 6.00 mₑ. At the edge's own wavevector, the next band of its spin lies 0.20 eV lower. Among the states within 0.1 eV of the edge, that vertical distance falls to about 0.12 eV.", "With a gap under 0.1 eV the masses are unsure, since a slight error in the levels could close it, or change a light mass greatly.", "The remaining notes are on the crystal's structure and ground state.", "In r²SCAN+rVV10, a gap as narrow as this crystal's is often half the real one, or less."]}, "run_times": {"this_property": ["r²SCAN+rVV10 single point with band energies, 6 runs (14 atoms, 288 k-points, spin-polarised): from 38 s (bands at 2 k-points) to 3.4 min (bands at 320 k-points) on 16 vCPUs, summing to 14 min.", "BoltzTraP2, band interpolation and Boltzmann transport (14 atoms, 10 bands, 605 irreducible k-points): 9 s on 4 vCPUs (Intel Xeon).", "Together these used 3.6 vCPU-hours."]}}